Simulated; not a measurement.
{"formula": "PbEu3I8", "space_group": "P3m1", "property": "refractive index and optical absorption", "method": {"name": "r²SCAN+rVV10 by independent particles, moved to HSE06's gap, without excitons, local fields, phonons or spin–orbit coupling", "program": "dft", "known_error": "In our test on PbTe, whose gap spin–orbit coupling nearly closes, this method falsely made it a solar cell of 28% efficiency."}, "notes": ["Spin–orbit coupling, which is left out, may change the gap and this spectrum.", "The onsets share the error of HSE06's gap. In our tests on three rock-salt chalcogenides of divalent europium, HSE06's gap was 1 to 1.5 eV narrower than the measured one, and we have no test on its other compounds.", "The remaining notes are on the crystal's structure and ground state.", "r²SCAN can make the volume of a compound of divalent Eu 5% too small.", "r²SCAN puts europium's filled 4f states too high, so the real gap may be much wider than r²SCAN's.", "With spin–orbit coupling a gap in r²SCAN+rVV10 is usually too narrow, so it needn't be nearer the real one than the gap without.", "r²SCAN+rVV10 can choose the wrong magnetic order, or give one to a crystal that really has none."], "caution": "Some of these results are doubtful; see the notes after them.", "structure": {"cell": {"a": 4.623, "c": 28.025}, "sites": [["Pb", "1a", 0, 0, 0], ["Eu", "1a", 0, 0, 0.2494], ["Eu", "1b", "1/3", "2/3", 0.5], ["Eu", "1b", "1/3", "2/3", 0.7502], ["I", "1a", 0, 0, 0.4348], ["I", "1a", 0, 0, 0.6849], ["I", "1b", "1/3", "2/3", 0.1842], ["I", "1b", "1/3", "2/3", 0.9341], ["I", "1c", "2/3", "1/3", 0.0658], ["I", "1c", "2/3", "1/3", 0.3146], ["I", "1c", "2/3", "1/3", 0.5652], ["I", "1c", "2/3", "1/3", 0.8154]], "relaxed_in": "r²SCAN+rVV10", "starting_structure": "a calculated one from the Open Quantum Materials Database"}, "values": {"refractive_index_at_long_wavelengths": 2.01, "electronic_permittivity": 4.05, "refractive_index_at_589_nm": 2.1, "refractive_index_at_589_nm_by_polarisation": {"across c": 2.13, "along c": 2.03}, "birefringence_at_long_wavelengths": 0.067, "birefringence_at_589_nm": 0.102, "abbe_number": null, "onset_of_direct_absorption_at_1_per_μm_eV": 2.79, "onset_above_band_gap_eV": 0.57, "onset_of_direct_absorption_at_10_per_μm_eV": 5.2, "direct_absorption_at_589_nm_per_μm": 0, "efficiency_of_an_ideal_solar_cell_0.5_μm_thick_by_direct_absorption_percent": 6.9}, "ground_state": {"method": "r²SCAN+rVV10", "program": "dft", "energy_above_hull_meV_per_atom": 8, "magnetic_order": "ferromagnetic", "kind_of_order_is_decided_in_this_method": false}, "notes_on_the_results": {"notes": ["Spin–orbit coupling takes much of r²SCAN+rVV10's gap, so this spectrum, which lacks it, may be far from the real one.", "Every transition is moved up by 1.78 eV, which makes the least direct gap 2.22 eV, as in HSE06. That is also its band gap.", "The transition across r²SCAN+rVV10's least direct gap, at A, is weak: its Kane energy 2|p|²/m is 0.01 eV, as a mean over polarisations (0.00 across c and 0.03 along c). That is summed over the 8 transitions within about 0.03 eV of the lowest. The first transition at that point whose mean Kane energy is 1 eV or more lies 1.56 eV higher.", "Direct absorption that is under 1 per μm, but can still matter in a thick piece, begins at the least direct gap of 2.22 eV.", "Some polarisation reaches 1 per μm at 2.78 eV, and at 2.88 eV all of them do, a spread of 0.10 eV. By axis, it is first reached at 2.78 eV across c and 2.88 eV along c.", "Up to 9 eV, the mean ε₂, smoothed by 0.1 eV, has peaks of 1.1 at 3.0 eV and 7.3 at 6.8 eV.", "The mean index rises by 0.0966 from 656 to 486 nm, for an Abbe number of 11.4, which doesn't count, since the crystal absorbs at or near those wavelengths.", "Sunlight (AM1.5G) offers 10.3 mA/cm² above the band gap of 2.22 eV, of which a film 500 nm thick on a mirror, with no reflection at its front, absorbs 4.0. With only the radiative loss of a perfect absorber with that gap, a film's efficiency would be 6.9%. That is as uncertain as the absorption near the edge.", "The shift exceeds the gap that it corrects, so the strength of the absorption near the edge is uncertain. Where that absorption is strong, the index is uncertain too, even at long wavelengths. In a magnet one shift for all transitions is crude, and those within an ion's own shell, which colour many such crystals, are missing. Local fields would lower the index and the absorption most for light polarised perpendicular to its layers. In our tests on four layered semiconductors, that index less the one within the layers was 0.2 to 0.6 too high, so a large birefringence may be half the real one, and a small one many times too small or of the wrong sign. With Pb, spin–orbit coupling could lower the edge by anything from almost nothing to about 1.2 eV, and no value from this spectrum is corrected for that. If p, d or f levels of Pb and I form a band edge, spin–orbit coupling mixes them, which can brighten a weak or forbidden transition, though not one that parity forbids, and can shrink the spread between polarisations. r²SCAN+rVV10 misplaces the f levels of Eu, so the transitions from or to them are unreliable.", "The remaining notes are on the crystal's structure and ground state.", "The magnetic order is undecided, since the lowest states are too close to rank with confidence."]}, "run_times": {"this_property": ["HSE06 single point with band energies (12 atoms, 25 k-points, bands at 5 k-points, spin-polarised): 87 s on 16 vCPUs (AMD EPYC).", "r²SCAN+rVV10 single point with independent-particle optics (12 atoms, 128 k-points, 233 bands, k·p interpolation between the k-points, spin-polarised): 1.9 min on 16 vCPUs (Intel Xeon).", "r²SCAN+rVV10 single point with independent-particle optics (12 atoms, 128 k-points, 1 k-point for the optics, 54 empty bands, spin-polarised): 1.8 min on 16 vCPUs (Intel Xeon).", "Together these used 83 vCPU-minutes."]}}